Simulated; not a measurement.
{"formula": "Rb3CaV2F9", "space_group": "P-3m1", "property": "electric field gradients and quadrupole couplings", "method": {"name": "r²SCAN+U (U = 1 eV on V)", "program": "dft", "known_error": "In our tests on 74 crystals, none a known magnet or with a U, 83 quadrupole couplings lay typically 10% from the measured ones, but small ones can be far off, and in four salts with nearly degenerate d orbitals Fe's Mössbauer splittings were mostly 1.6 to 3 times too large."}, "notes": ["The gradients are for atoms at rest. Vzz is the tensor's principal value of largest size. A coupling is the size of eQVzz/h, for the isotope's tabulated quadrupole moment Q (Stone, IAEA, INDC(NDS)-0833, 2021). A site's number counts its element's sites in the structure's order.", "The gradients are those of the magnetic state, whose order, uneven filling of the orbitals or slight distortion can give a site a gradient or an asymmetry that the structure's symmetry forbids. Where it makes a site's atoms differ, the largest is given. An NQR line leaves out the hyperfine field of that order, which would split it.", "The remaining notes are on the crystal's structure and ground state.", "In our tests on five chlorides and bromides, the gap in r²SCAN with a U was up to 1.5 eV too narrow. We have tested no fluoride, whose gap may be several eV too narrow.", "r²SCAN+U can choose the wrong magnetic order, or give one to a crystal that really has none."], "structure": {"cell": {"a": 6.034, "c": 7.403}, "sites": [["Rb", "1a", 0, 0, 0], ["Rb", "2d", "1/3", "2/3", 0.3269], ["Ca", "1b", 0, 0, 0.5], ["V", "2d", "1/3", "2/3", 0.8396], ["F", "3e", 0.5, 0, 0], ["F", "6i", 0.1724, 0.8276, 0.6755]], "relaxed_in": "r²SCAN+U (U = 1 eV on V)", "starting_structure": "a calculated one from the Alexandria database"}, "values": {"sites": {"Rb1": {"Vzz_1e21_V_per_m2": 1.04, "asymmetry": 0.0, "isotope": "87Rb", "quadrupole_coupling_size_MHz": 3.34, "highest_NQR_line_MHz": 1.67}, "Rb2": {"Vzz_1e21_V_per_m2": -0.39, "asymmetry": 0.0, "isotope": "87Rb", "quadrupole_coupling_size_MHz": 1.25, "highest_NQR_line_MHz": 0.625}, "Ca": {"Vzz_1e21_V_per_m2": -0.34, "asymmetry": 0.0, "isotope": "43Ca", "quadrupole_coupling_size_MHz": 0.337, "highest_NQR_line_MHz": 0.072}, "V": {"Vzz_1e21_V_per_m2": 0.041, "asymmetry": 0.0, "Vzz_axis": "along c", "isotope": "51V", "quadrupole_coupling_size_MHz": 0.051, "highest_NQR_line_MHz": 0.011}, "F1": {"Vzz_1e21_V_per_m2": 7.15, "asymmetry": 0.01}, "F2": {"Vzz_1e21_V_per_m2": 4.11, "asymmetry": 0.01}}}, "ground_state": {"method": "r²SCAN+U", "program": "dft", "energy_above_hull_meV_per_atom": 1, "magnetic_order": "antiferromagnetic"}, "notes_on_the_results": {"notes": ["By Löwdin's projections, V's d orbitals hold 3.50 electrons, and dxy + dx²−y² − (dxz + dyz)/2 − dz² is −0.01, with z along the axis of Vzz. These counts move charge from anions to cations, so they compare only between sites with like neighbours, and to about 0.03 electron. A positive imbalance makes Vzz more positive, but uneven p orbitals, which aren't counted, often outweigh it."]}, "run_times": {"this_property": ["r²SCAN+U single point with electric field gradients (15 atoms, 144 k-points, spin-polarised): 45 s on 4 vCPUs (Intel Xeon).", "r²SCAN+U single point (15 atoms, 144 k-points, spin-polarised): 50 s on 4 vCPUs (Intel Xeon).", "Together these used 6.3 vCPU-minutes."]}}